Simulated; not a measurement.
{"step": "CNC(CH3)NCO* → CH3C(N)NC* + CO*", "face": "Ir(111)", "about": "Part of a network of reactions for the thermal atomic layer deposition of Ir on itself. The slab was cut from the crystal at rev-vdW-DF2's lattice (a = 3.859 Å), and is 11.1 Å thick, with its lowest 67% of atoms held. In rev-vdW-DF2's tests of this slab with Cl, CO and an adatom, a finer k-mesh than the energies' moved an energy of adsorption by up to 0.02 eV (1.0%), a wider cell (where the site was the same) by 0.05 eV (2.3%), and more held layers by 0.06 eV (2.9%), where the percentages are of those energies' mean size.", "method": "Plane-wave PAW DFT in our DFT code. rev-vdW-DF2 made the structures and vibrations, from starts that learned potentials proposed, and r²SCAN+rVV10, optB88-vdW and RPBE are single points on those structures. optB88-vdW is close kin to rev-vdW-DF2, so their agreement shows little, and RPBE has no dispersion, so it binds large fragments too weakly. A star marks what is adsorbed. Each fragment is alone in its cell on a clean face, where a film that grows is crowded and rough. Energies are electronic, with no zero-point energy unless they say so. The slab is Ir96, with its lowest 64 atoms held, in a cell of 1.03 nm² by 30 Å, with a dipole correction. Its k-mesh is 2×2 shifted for structures and 3×3 shifted for energies, which are extrapolated from a Gaussian smearing of 0.2 eV. Each energy had a search for lower electronic states. rev-vdW-DF2's also tested for a magnet, and the other methods have spin only where it found one. Wavenumbers are with the slab held still, so by the reduced mass the stretch of a bond to one of its atoms is too low, by up to about half where that atom is much the lighter. Reactants and products are each at their lowest found, and apart, from runs that aren't among those timed here. Atoms count as bonded within 1.22 times the sum of their covalent radii plus 0.1 Å, and hollows of different stacking aren't told apart.", "search": "The learned potential PET-MAD began 18 scans and 40 guesses with the bonds half made, and refined the lowest, which it also tried at 24 other places. Another learned potential climbed from 32 copies of the lowest tops. DFT tried 4 of the lowest paths, and a lower one may exist. Moves between sites and conformers are taken to be faster than the step. One calculator jumped between all these structures, which is the likely cause of any warning on its trajectory's energy.", "known_errors": ["Against 15 barriers of small molecules on Ru, Rh, Ir and NiAl, derived from measurements (three are those of functionals that match molecular beams, one of them RPBE), the mean absolute error was 0.41 eV (46% of the mean size) in rev-vdW-DF2, 0.50 (55%) in r²SCAN+rVV10, 0.35 (39%) in optB88-vdW and 0.16 (18%) in RPBE. On average rev-vdW-DF2 put the 7 from the gas 0.56 eV (77%) too low, the 5 splittings on the surface 0.29 eV (31%) too low and the 3 recombinations 0.28 eV (22%) too high. In rev-vdW-DF2, 29 differences between them of over 0.2 eV (0.87 on average) were 58% off, and 86% had the right sign. So rev-vdW-DF2 missed our pass mark (0.2 eV and 25%, with differences under 50% off and 85% right in sign). RPBE met it. Trends between faces are barely tested. No measured case had a halogen, a precursor or a large ligand, or was on Mo or a silicide.", "A random 162 steps were searched again on PET-MAD alone, about three times as hard and from another seed. In rev-vdW-DF2 its top was over 0.1 eV lower (about 14% of a typical barrier) in 24, and that much higher in 11. Only 10 of the lower ones were converged saddles that lead to the products, and those were at most 0.5 eV lower.", "As a test of the program alone, VASP made r²SCAN+rVV10 single points on the same structures for 1099 steps of smaller fragments without spin. Its barriers differed from our DFT code's by a mean 0.004 eV (0.6% of their mean size), and by at most 0.03."], "outcome": "The top is a saddle that was converged on DFT's forces, with a negative curvature along its mode. DFT relaxations from its two sides gave the structures before and after it. Those could stop at 0.05 eV/Å, so either may be a shelf and no true minimum.", "top_above_the_reactants_eV": {"rev-vdW-DF2": 0.69, "r²SCAN+rVV10": 0.69, "optB88-vdW": 0.64, "RPBE": 0.61, "range": "0.08 eV, 12% of their mean size (0.05 eV without RPBE)"}, "reaction_energy_eV": {"rev-vdW-DF2": -0.32, "r²SCAN+rVV10": -0.39, "optB88-vdW": -0.33, "RPBE": -0.34, "range": "0.07 eV, 20% of their mean size (0.07 eV without RPBE)", "signs": "agree"}, "rates": {"about": "By transition-state theory, at kT/h over the highest in free energy of the top and the two sides, with no tunnelling, diffusion or count of equivalent paths. Where two fragments meet, a constant is per site, and is to be multiplied by both coverages. The adsorbate's atoms vibrate harmonically on a rigid slab, with imaginary modes and those under 50 cm⁻¹ raised to that, which understates the entropy of what is loosely bound.", "°C": [200, 300, 400], "forward": {"rev-vdW-DF2_zero_point_change_to_the_top_eV": -0.07, "rev-vdW-DF2_prefactor_over_the_top_at_300_°C_per_s": "5.4e+13", "log10_rate_constant_per_s": {"rev-vdW-DF2": [7.1, 8.3, 9.2], "r²SCAN+rVV10": [7.0, 8.3, 9.1], "optB88-vdW": [7.6, 8.8, 9.6], "RPBE": [7.9, 9.0, 9.8], "range": [0.9, 0.7, 0.7], "range_without_RPBE": [0.6, 0.5, 0.5]}}, "backward": {"rev-vdW-DF2_zero_point_change_to_the_top_eV": -0.01, "rev-vdW-DF2_prefactor_over_the_top_at_300_°C_per_s": "7.7e+12", "log10_rate_constant_per_s": {"rev-vdW-DF2": [2.2, 4.1, 5.5], "r²SCAN+rVV10": [1.4, 3.4, 4.9], "optB88-vdW": [2.7, 4.5, 5.8], "RPBE": [2.9, 4.7, 5.9], "range": [1.5, 1.3, 1.0], "range_without_RPBE": [1.3, 1.1, 0.9]}}}, "in_rev-vdW-DF2": {"apart": {"CNC(CH3)NCO*": "C to 3 Ir; N to 1 Ir; C to 1 Ir", "CH3C(N)NC*": "C to 3 Ir; N to 3 Ir", "CO*": "C to 1 Ir"}, "along_the_path": {"before": {"eV_against_the_top_on_the_structures_mesh": -0.68, "parting_N8–C9_Å": 1.41, "bonded": "C to 3 Ir; N to 1 Ir; C to 1 Ir"}, "top": {"eV_against_the_top_on_the_structures_mesh": 0.0, "parting_N8–C9_Å": 2.06, "bonded": "C to 3 Ir; N to 1 Ir; C to 1 Ir"}, "after": {"eV_against_the_top_on_the_structures_mesh": -0.89, "parting_N8–C9_Å": 3.28, "bonded": "C to 3 Ir; N to 3 Ir; C to 1 Ir"}}, "at_the_top": {"bonds_to_the_slab_Å": {"C1–Ir(s)": [2.02, 2.03, 2.14], "N8–Ir(s)": [2.0], "C9–Ir(s)": [1.93]}, "own_bonds_Å": {"C1–N2": 1.31, "N2–C3": 1.36, "C3–C4": 1.5, "C3–N8": 1.32, "C9–O10": 1.16}, "bader_charge_e": -0.71, "bader_charges_e": {"C1": 0.25, "N2": -1.1, "C3": 0.98, "C4": 0.04, "N8": -0.94, "C9": 1.04, "O10": -1.11}, "work_function_eV": {"clean": 5.75, "with_it": 5.4}, "d_band_centre_of_the_bonded_atoms_when_clean_eV": -2.13, "largest_move_of_a_slab_atom_Å": 0.21, "wavenumbers_cm-1": "291i 48 61 62 139 190 217 249 322 345 417 444 458 472 575 640 704 911 983 1007 1232 1320 1359 1389 1422 1446 1918 2962 3016 3079", "structure_Å": "C1 0.00 0.00 1.35; N2 0.09 -0.10 2.65; C3 1.17 -0.83 3.04; C4 1.39 -1.09 4.50; H5 2.34 -1.61 4.66; H6 1.38 -0.14 5.04; H7 0.56 -1.70 4.89; N8 1.99 -1.29 2.12; C9 2.90 -3.14 2.07; O10 3.11 -3.52 3.15; Ir(s) -1.28 -0.90 0.05; Ir(s) 1.57 -0.90 0.20; Ir(s) 0.13 1.54 0.06; Ir(s) 2.90 -3.28 0.15"}}, "run_times": ["a search for a fragment's poses with the learned potential PET-MAD (106 atoms): 1,065 s on 16 vCPUs (Intel Xeon).", "a search for a step's saddles with the learned potential PET-MAD (106 atoms): 1,424 s on 16 vCPUs (AMD EPYC).", "rev-vdW-DF2 search for a saddle and its ends in our DFT code, with the learned potential PET-MAD choosing the steps, 2 runs (106 atoms): 895 to 1,339 s each on 16 vCPUs (AMD EPYC).", "rev-vdW-DF2 relaxation of a slab in our DFT code (96 atoms): 58 s on 16 vCPUs (AMD EPYC).", "rev-vdW-DF2 single point on a slab in our DFT code, with a search for lower electronic states, 3 runs (96 to 106 atoms): 37 to 702 s each on 16 vCPUs (AMD EPYC).", "r²SCAN+rVV10 single point on a slab in our DFT code, with a search for lower electronic states, 2 runs (96 to 106 atoms): 276 to 571 s each on 16 vCPUs (AMD EPYC).", "optB88-vdW single point on a slab in our DFT code, with a search for lower electronic states, 2 runs (96 to 106 atoms): 70 to 125 s each on 16 vCPUs (AMD EPYC).", "RPBE single point on a slab in our DFT code, with a search for lower electronic states, 2 runs (96 to 106 atoms): 52 to 70 s each on 16 vCPUs (AMD EPYC).", "searches for saddles and their ends with a learned potential, and not DFT (106 atoms): 22 s on one shared H100.", "rev-vdW-DF2 force constants of an adsorbate by finite differences in our DFT code, 2 runs (106 atoms): 1,228 to 2,431 s each on 16 vCPUs (AMD EPYC, Intel Xeon)."]}